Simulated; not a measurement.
{"formula": "KrF2", "space_group": "I4/mmm", "property": "refractive index and optical absorption", "method": {"name": "r²SCAN+rVV10 by independent particles, moved to HSE06's gap, without excitons, local fields, phonons or spin–orbit coupling", "program": "dft", "known_error": "In our tests on three crystals of molecules or rare-gas atoms the refractive index was 6 to 9% too high, partly because their relaxed cells are denser than the measured ones."}, "notes": ["Local fields, which are strong in a molecule or a molecular ion, would lower the index most along its bonds, and can halve the birefringence.", "The onsets rest on HSE06's gap, which is too narrow in such crystals, and leave out excitons, which lower a real edge and so take back much of that error, or reverse it. In our two tests, that gap lay 0.3 and 0.4 eV above the measured edge of absorption.", "Coordinates of k are in the reciprocal axes of the conventional cell.", "The remaining notes are on the crystal's structure and ground state.", "In a crystal of molecules, the gap in r²SCAN+rVV10 was typically 35 to 45% narrower than by G₀W₀ in our tests."], "caution": "Some of these results are doubtful; see the notes after them.", "structure": {"cell": {"a": 4.038, "c": 6.465}, "sites": [["Kr", "2a", 0, 0, 0], ["F", "4e", 0, 0, 0.2942]], "relaxed_in": "r²SCAN+rVV10", "starting_structure": "a measured one from the Crystallography Open Database"}, "values": {"refractive_index_at_long_wavelengths": 1.7, "electronic_permittivity": 3.07, "refractive_index_at_589_nm": 1.73, "refractive_index_at_589_nm_by_polarisation": {"across c": 1.41, "along c": 2.39}, "birefringence_at_long_wavelengths": 0.897, "birefringence_at_589_nm": 0.977, "abbe_number": 31, "onset_of_direct_absorption_at_1_per_μm_eV": 5.52, "onset_above_band_gap_eV": 0.59, "onset_of_direct_absorption_at_10_per_μm_eV": 6.13, "direct_absorption_at_589_nm_per_μm": 0, "efficiency_of_an_ideal_solar_cell_0.5_μm_thick_by_direct_absorption_percent": 0.0}, "ground_state": {"method": "r²SCAN+rVV10", "program": "dft", "energy_above_hull_meV_per_atom": 0, "magnetic_order": "none"}, "notes_on_the_results": {"notes": ["Every transition is moved up by 1.53 eV, which makes the least direct gap 5.14 eV, as in HSE06. The band gap in HSE06 is 4.93 eV, and without phonons nothing is absorbed between the two.", "The transition across r²SCAN+rVV10's least direct gap, at a point near k = (0, 0, 0.65), is weak: its Kane energy 2|p|²/m is 0.01 eV, as a mean over polarisations (0.02 across c and 0.00 along c). That is summed over the 2 transitions within about 0.03 eV of the lowest. The first transition at that point whose mean Kane energy is 1 eV or more lies 1.07 eV higher.", "Direct absorption that is under 1 per μm, but can still matter in a thick piece, begins at the least direct gap of 5.14 eV.", "Some polarisation reaches 1 per μm at 5.42 eV, and at 6.08 eV all of them do, a spread of 0.67 eV. By axis, it is first reached at 6.08 eV across c and 5.42 eV along c.", "Up to 12 eV, the mean ε₂, smoothed by 0.1 eV, has peaks of 16 at 6.4 eV and 0.23 at 9.0 eV.", "The mean indices, the absorption, its onsets and the efficiency are from n and k averaged over the three principal polarisations, whose permittivities are the eigenvalues of the complex tensor. The electronic permittivity is the mean of those eigenvalues in the static limit, and so needn't be the mean index squared.", "At photon energies where a polarisation has a negative ε₁ and an ε₂ under 0.05, it reflects light and hardly absorbs it, so its k counts as zero in the absorption, the onsets and the efficiency.", "Spin–orbit coupling, which is left out, narrows the least direct gap by 0.12 eV, and may move the onsets by as much.", "The remaining notes are on the crystal's structure and ground state.", "Its volume ends 7% smaller than in the measured structure from which it began. The calculation leaves out thermal and zero-point expansion."]}, "run_times": {"this_property": ["HSE06 single point with band energies (3 atoms, 5×5×5 k-mesh, bands at 7 k-points): 5 s on 16 vCPUs (AMD EPYC).", "r²SCAN+rVV10 single point with independent-particle optics (3 atoms, 7×7×7 k-mesh, 23 bands, k·p interpolation between the k-points): 15 s on 4 vCPUs (AMD EPYC).", "r²SCAN+rVV10 single point with independent-particle optics (3 atoms, 7×7×7 k-mesh, 1 k-point for the optics, 7 empty bands): 5 s on 4 vCPUs (AMD EPYC).", "Together these used 2.7 vCPU-minutes."]}}